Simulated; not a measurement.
{"formula": "Gd2ZrO5", "space_group": "Cmcm", "property": "orbital make-up of the electronic states", "method": {"name": "r²SCAN, with Löwdin's projections of the states", "program": "our DFT code", "known_error": "In our tests on 61 crystals, our DFT code and VASP agreed within 0.05 eV on a centre and 1 point on a share nine times in ten, but another choice of orbitals often changes a share by 10 to 60% of itself, and typically moves a centre by 0.1 eV, or by 0.3 for an early metal's d and 0.7 for a metal's p."}, "notes": ["Our DFT code projects the states on free atoms' orbitals, made orthogonal by Löwdin's method, and our own script averages over energy, so counts and shares are approximate.", "A shell's centre is the mean energy of the middle 80% of its filled states, over all its element's atoms, and its marks are the means around their 10% and 90% points. Its count includes its share of the bonds, so a formally empty shell has one too.", "What a shell has below the lowest energy that is counted, as in the 2s bands of N, O and F, is left out, so its count can be short.", "r²SCAN puts Gd's filled 4f states about 3 eV too high, and its empty ones too low.", "Energies are from the valence-band top, and states are counted down to −12 eV. A shell may have gaps between its marks, so its centre is a mean and needn't be a level. Weight in a distant band can pull a mark far out, and the centre too.", "The shares of the highest filled and the lowest empty state are means over any states that are degenerate with them. Those within 0.3 eV can differ, since a flatter band nearby can outweigh that state.", "The d shell of Gd is wide enough to take in part of the neighbours' states, so its weight in the filled states can be too high.", "These states are calculated without spin–orbit coupling, which would split Gd 4f.", "The remaining notes are on the crystal's structure and ground state.", "The gap in r²SCAN is typically 20 to 30% too narrow, by our tests.", "r²SCAN can choose the wrong magnetic order, or give one to a crystal that really has none."], "caution": "Some of these results are doubtful; see the notes after them.", "values": {"filled_shells": {"Gd 5d": {"electrons_per_atom": 1.2, "centre_eV": -2.24, "lower_mark_eV": -3.3, "upper_mark_eV": -0.9}, "Gd 4f": {"electrons_per_atom": 7.1, "centre_eV": -1.86, "lower_mark_eV": -2.4, "upper_mark_eV": -1.1}, "Zr 4d": {"electrons_per_atom": 1.7, "centre_eV": -2.69, "lower_mark_eV": -3.4, "upper_mark_eV": -1.3}, "O 2p": {"electrons_per_atom": 4.9, "centre_eV": -1.74, "lower_mark_eV": -3.2, "upper_mark_eV": -0.4}}, "shares_within_0.3_eV_of_the_valence_band_top_percent": {"O 2p": 83, "Gd 4f": 12, "Gd 5d": 2, "the rest": 3}, "shares_within_0.3_eV_of_the_conduction_band_bottom_percent": {"Gd 4f": 18, "Gd 5d": 12, "O 2p": 3, "Zr 4d": 3, "the rest": 65}, "shares_of_the_highest_filled_state_percent": {"O 2p": 85, "Gd 4f": 12, "Gd 5d": 1, "the rest": 2}, "shares_of_the_lowest_empty_state_percent": {"Gd 4f": 12, "Gd 5d": 10, "Zr 4d": 2, "O 2p": 2, "the rest": 74}}, "structure": {"cell": {"a": 4.135, "b": 11.406, "c": 10.972}, "sites": [["Gd", "8f", 0, 0.1397, 0.0674], ["Zr", "4c", 0, 0.8252, 0.25], ["O", "4c", 0, 0.2671, 0.25], ["O", "8f", 0, 0.049, 0.6193], ["O", "8f", 0, 0.2884, 0.5883]], "relaxed_in": "r²SCAN", "starting_structure": "a calculated one, made by putting other elements into a structure from the Materials Project or the Crystallography Open Database and relaxing it with the learned potential PET-OMat"}, "ground_state": {"method": "r²SCAN", "program": "our DFT code", "energy_above_hull_meV_per_atom": 54, "magnetic_order": "antiferromagnetic"}, "notes_on_the_results": {"notes": ["The rest of the states lies in shells that aren't named, such as most elements' outer s, or in no orbital, as between the atoms. At the conduction-band bottom it is so large that the named shells are a poor description. Most metals' empty p shells aren't projected on, so their neighbours' counts and shares take in part of that weight.", "The remaining notes are on the crystal's structure and ground state.", "Learned potentials relaxed some other structures of this formula and put them higher, and DFT didn't calculate them, so one may still be lower."]}, "run_times": {"this_property": ["Our DFT code, r²SCAN single point with density of states (16 atoms, 147 k-points, 980-point k-mesh for the density of states, spin-polarised): 3.8 min on 16 vCPUs (Intel Xeon)."]}}